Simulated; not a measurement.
{"formula": "Co2AuSi4", "space_group": "R-3m", "property": "orbital make-up of the electronic states", "method": {"name": "r²SCAN, with Löwdin's projections of the states", "program": "our DFT code", "known_error": "In our tests on 61 crystals, our DFT code and VASP agreed within 0.05 eV on a centre and 1 point on a share nine times in ten, but another choice of orbitals often changes a share by 10 to 60% of itself, and typically moves a centre by 0.1 eV, or by 0.3 for an early metal's d and 0.7 for a metal's p."}, "notes": ["Our DFT code projects the states on free atoms' orbitals, made orthogonal by Löwdin's method, and our own script averages over energy, so counts and shares are approximate.", "A shell's centre is the mean energy of the middle 80% of its filled states, over all its element's atoms, and its marks are the means around their 10% and 90% points. Its count includes its share of the bonds, so a formally empty shell has one too.", "Energies are from the Fermi level, and states are counted down to −12 eV, or −17 for Si 3p. A shell may have gaps between its marks, so its centre is a mean and needn't be a level. Weight in a distant band can pull a mark far out, and the centre too.", "Densities of states are of both spins, and are converged to about 5%, except beside narrow peaks and in dips. Those at the Fermi level are averaged over about 0.1 eV, so beside a steep edge they take in its tail.", "The rest of the states lies in shells that aren't named, such as most elements' outer s, or in no orbital, as between the atoms. Most metals' empty p shells aren't projected on, so their neighbours' counts and shares take in part of that weight.", "These states are calculated without spin–orbit coupling, which would split Au 5d.", "The remaining notes are on the crystal's structure and ground state.", "r²SCAN puts the magnetic metals Cr, Fe and Co too low in energy beside many of their compounds, so one that has been made can seem unstable, most of all where that element is among its competing phases."], "values": {"filled_shells": {"Co 3d": {"electrons_per_atom": 8.1, "centre_eV": -2.21, "lower_mark_eV": -4.8, "upper_mark_eV": -0.9}, "Au 5d": {"electrons_per_atom": 9.5, "centre_eV": -4.99, "lower_mark_eV": -6.4, "upper_mark_eV": -3.0}, "Si 3p": {"electrons_per_atom": 2.8, "centre_eV": -4.39, "lower_mark_eV": -9.0, "upper_mark_eV": -0.9}}, "states_at_the_fermi_level_per_eV_per_atom": 0.36, "mean_states_per_eV_per_atom_in_ranges_from_the_fermi_level": {"−1.5 to 0 eV": 0.68, "−0.3 to 0 eV": 0.44, "0 to 0.3 eV": 0.3, "0 to 1.5 eV": 0.24}, "shares_at_the_fermi_level_percent": {"Si 3p": 42, "Co 3d": 41, "Au 5d": 4, "the rest": 13}, "states_at_the_fermi_level_per_eV_per_atom_of_its_element": {"Co 3d": 0.52, "Au 5d": 0.095, "Si 3p": 0.27}}, "structure": {"cell": {"a": 3.677, "c": 24.712}, "sites": [["Co", "6c", 0, 0, 0.1031], ["Au", "3a", 0, 0, 0], ["Si", "6c", 0, 0, 0.1959], ["Si", "6c", 0, 0, 0.4026]], "relaxed_in": "r²SCAN", "starting_structure": "a calculated one from the Alexandria database"}, "ground_state": {"method": "r²SCAN", "program": "our DFT code", "energy_above_hull_meV_per_atom": 61, "magnetic_order": "none"}, "notes_on_the_results": {"notes": ["Within 1.5 eV of the Fermi level the density of states, per eV and atom and averaged over about 0.1 eV, is highest (1.56) at the lower end of that range. Within 1.5 eV of the Fermi level it is lowest (0.19) at +1.25 eV."]}, "run_times": {"this_property": ["Our DFT code, r²SCAN single point with density of states (7 atoms, 11×11×11 k-mesh, 21×21×21 k-mesh for the density of states): 21 s on 16 vCPUs (AMD EPYC)."]}}